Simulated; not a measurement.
{"formula": "NaSrAs", "space_group": "P-62m", "property": "electric field gradients and quadrupole couplings", "method": {"name": "r²SCAN+rVV10", "program": "dft", "known_error": "In our tests on 74 crystals, 83 quadrupole couplings of various elements lay typically 10% from the measured ones, and within 25% four times in five, though small ones can be far off."}, "notes": ["The gradients are for atoms at rest. Vzz is the tensor's principal value of largest size. A coupling is the size of eQVzz/h, for the isotope's tabulated quadrupole moment Q (Stone, IAEA, INDC(NDS)-0833, 2021). A site's number counts its element's sites in the structure's order.", "The remaining notes are on the crystal's structure and ground state.", "The gap in r²SCAN+rVV10 is typically 20 to 30% too narrow, by our tests."], "structure": {"cell": {"a": 7.79, "c": 4.57}, "sites": [["Na", "3f", 0.2416, 0, 0], ["Sr", "3g", 0.5842, 0, 0.5], ["As", "1b", 0, 0, 0.5], ["As", "2c", "1/3", "2/3", 0]], "relaxed_in": "r²SCAN+rVV10", "starting_structure": "a measured one from the Crystallography Open Database"}, "values": {"sites": {"Na": {"Vzz_1e21_V_per_m2": -0.48, "asymmetry": 0.59, "isotope": "23Na", "quadrupole_coupling_size_MHz": 1.2, "highest_NQR_line_MHz": 0.633}, "Sr": {"Vzz_1e21_V_per_m2": 5.67, "asymmetry": 0.08, "isotope": "87Sr", "quadrupole_coupling_size_MHz": 41.8, "highest_NQR_line_MHz": 6.97}, "As1": {"Vzz_1e21_V_per_m2": -5.46, "asymmetry": 0.0, "Vzz_axis": "along c", "isotope": "75As", "quadrupole_coupling_size_MHz": 41.0, "highest_NQR_line_MHz": 20.5}, "As2": {"Vzz_1e21_V_per_m2": -1.26, "asymmetry": 0.0, "Vzz_axis": "along c", "isotope": "75As", "quadrupole_coupling_size_MHz": 9.49, "highest_NQR_line_MHz": 4.74}}}, "ground_state": {"method": "r²SCAN+rVV10", "program": "dft", "energy_above_hull_meV_per_atom": 0, "magnetic_order": "none"}, "notes_on_the_results": {"notes": ["By Löwdin's projections, As1's p orbital along the axis of Vzz holds 1.56 electrons, and the two across it 1.45 each on average; As2's p orbital along the axis of Vzz holds 1.41 electrons, and the two across it 1.43 each on average. These counts move charge from anions to cations, so they compare only between sites with like neighbours, and to about 0.03 electron. In our tests an imbalance of under 0.2 electron followed the gradient poorly."]}, "run_times": {"this_property": ["r²SCAN+rVV10 single point with electric field gradients (9 atoms, 200 k-points): 18 s on 4 vCPUs (AMD EPYC).", "r²SCAN+rVV10 single point (9 atoms, 200 k-points): 25 s on 4 vCPUs (AMD EPYC).", "Together these used 2.9 vCPU-minutes."]}}